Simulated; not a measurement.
{"formula": "SrLa2Mn3O9", "space_group": "P-3m1", "property": "magnetic ground state among collinear orders", "method": {"name": "r²SCAN+U (U = 1.7 eV on Mn)", "program": "dft", "known_error": "On oxides and halides with a U in our tests, it told rightly whether a magnet has a net moment or is an antiferromagnet in 158 of 184, missed measured ordered moments by 0.3 μB on average, and gave an order to 10 of 11 that really have none. Its competing phases and elements may have used any of our builds. Put on one zero, their energies agreed within 0.13 meV per atom in nine of ten, but about one magnetic run in fifty ended in another state."}, "notes": ["The moments are spins alone, and a site's is that within a sphere whose radius is about 0.4 of its atom's shortest bond.", "A label such as Mn1 counts that element's sites, in the structure's order.", "The polarisation is averaged over about 0.1 eV."], "caution": "Some of these results are doubtful; see the notes after them.", "structure": {"cell": {"a": 5.482, "c": 6.71}, "sites": [["Sr", "1a", 0, 0, 0], ["La", "2d", "1/3", "2/3", 0.3312], ["Mn", "1b", 0, 0, 0.5], ["Mn", "2d", "1/3", "2/3", 0.835], ["O", "3e", 0.5, 0, 0], ["O", "6i", 0.1689, 0.8311, 0.66]], "relaxed_in": "r²SCAN+U (U = 1.7 eV on Mn)", "starting_structure": "a calculated one from the Alexandria database"}, "values": {"magnetic_order": "ferromagnetic", "kind_of_order_is_decided_in_this_method": true, "net_moment_μB_per_formula_unit": 11.0, "magnetisation_T": 0.73, "site_moments_μB": {"Mn1": 3.15, "Mn2": 3.24}, "spin_polarisation_at_fermi_level_percent": 100, "whole_band_gap_of_the_insulating_spin_eV": 3.36, "list_of_orders": [{"order": "parallel spins", "energy_meV_per_magnetic_atom": 0}, {"order": "spins opposed in 1/6 of the Mn2–Mn2 pairs at 3.86 Å and 1/6 of the Mn1–Mn2 pairs at 3.88 Å", "energy_meV_per_magnetic_atom": 61}, {"order": "spins opposed in 1/3 of the Mn2–Mn2 pairs at 3.86 Å and 1/3 of the Mn1–Mn2 pairs at 3.88 Å", "energy_meV_per_magnetic_atom": 93}, {"order": "spins opposed in all of the Mn2–Mn2 pairs at 3.86 Å and all of the Mn1–Mn2 pairs at 3.88 Å", "energy_meV_per_magnetic_atom": 431}]}, "ground_state": {"method": "r²SCAN+U", "program": "dft", "energy_above_hull_meV_per_atom": 13}, "notes_on_the_results": {"notes": ["By their coarse meshes of k-points, the list's energies can be several meV off.", "The crystal lies 13 meV per atom above another structure of this formula, one from Alexandria in space group P-3c1.", "The pairs that O bridges at over 140° are Mn–O–Mn at 3.86 Å (180°) and 3.88 Å (177°).", "This is the lowest state found from 11 collinear starts. The list's distances and energies, per Mn, are from rougher runs with fewer k-points, on the structure relaxed from parallel spins. An order that turns over less often, as with two layers up and two down, or unevenly, as with one spin in four, lies closer to parallel spins, at +61 meV per Mn in the rougher runs, but isn't counted as the best other state. At least one more order whose period is longer than the shortest in its direction lies closer too, and isn't counted either. The list leaves out further states, from +95 up.", "The Mn ions lie on a symmetry axis and, by a rough count from the net moment, may have their d level partly filled, and no run started from a Jahn–Teller distortion that alternates from ion to ion. So r²SCAN+U could have missed a gap that needs such a distortion, or an order of the orbitals or charges.", "The electrons with a U may settle in several states, and this is the lowest that a search found in this cell.", "It is a half-metal, with its gap in the minority spin.", "The crystal comes out as a metal with its U, which suits insulators: a U favours moments, and an order of charges or orbitals that would open a gap can be missed."]}}